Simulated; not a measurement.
{"formula": "NaGe2N3", "space_group": "Cmc2_1", "property": "Bader charges", "method": {"name": "r²SCAN, with Bader's analysis of the density", "program": "our DFT code", "known_error": "In our tests on over 100 crystals, our DFT code's and VASP's mean charges of an element differed by 0.01 e in the median, and by about 0.3 e at most, in perchlorates, where our DFT code's match a calculation with all the electrons."}, "notes": ["A Bader charge is not an oxidation state: in a salt it's usually smaller, and in an alloy it also counts how the atoms share the space.", "Our own script averages the atoms' charges, and gives any maximum of the density on a bond between two like atoms of a non-metal or metalloid to those atoms.", "The remaining notes are on the crystal's structure and ground state.", "The gap in r²SCAN is typically 20 to 30% too narrow, by our tests."], "values": {"mean_charges_e": {"Na": 0.85, "Ge": 2.12, "N": -1.7}, "mean_basin_volumes_Å3": {"Na": 8.2, "Ge": 8.8, "N": 15.7}}, "structure": {"cell": {"a": 9.873, "b": 5.778, "c": 5.124}, "sites": [["Na", "4a", 0, 0.1623, 0], ["Ge", "8b", 0.1681, 0.3434, 0.4676], ["N", "4a", 0, 0.243, 0.5371], ["N", "8b", 0.2091, 0.3679, 0.1125]], "relaxed_in": "r²SCAN", "starting_structure": "a calculated one from the Materials Project"}, "ground_state": {"method": "r²SCAN", "program": "our DFT code", "energy_above_hull_meV_per_atom": 0, "magnetic_order": "none"}, "run_times": {"this_property": ["Our DFT code, r²SCAN single point with Bader charges (12 atoms, 256 k-points): 27 s on 4 vCPUs (AMD EPYC)."]}}